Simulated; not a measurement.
{"formula": "CuInO2", "space_group": "R-3m", "property": "relaxed structure and ground state", "method": {"name": "BLYP", "program": "dft", "in_general": "The crystal is relaxed with density functional theory in a plane-wave PAW code, using BLYP, a GGA functional, with spin. DFT starts from a learned potential's guess (PET-MAD or PET-OMat) where that lies near the starting structure, and from the starting structure too where the guess goes far. A few collinear magnetic orders are tried wherever a moment survives, and the relaxation keeps the starting symmetry unless such an order lowers it. All this is at 0 K, for perfectly ordered crystals, without zero-point energy, spin–orbit coupling, a Hubbard U or long-range dispersion forces."}, "values": {"volume_Å3_per_atom": 14.76, "density_g_per_cm3": 5.91, "formation_energy_eV_per_atom": -1.199, "band_gap_eV": 0.17, "least_direct_gap_eV": 0.49, "magnetic_order": "none"}, "structure": {"cell": {"a": 3.409, "c": 17.603}, "sites": [["Cu", "3a", 0, 0, 0], ["In", "3b", 0, 0, 0.5], ["O", "6c", 0, 0, 0.1058]], "relaxed_in": "BLYP", "starting_structure": "a measured one from the Crystallography Open Database", "before_relaxation": {"space_group": "R-3m", "cell": {"a": 3.292, "c": 17.388}, "sites": [["Cu", "3a", 0, 0, 0], ["In", "3b", 0, 0, 0.5], ["O", "6c", 0, 0, 0.1061]]}}, "measured": ["Measured at an unlisted temperature: a = 3.292 Å and c = 17.388 Å (Shimode et al., Journal of Solid State Chemistry 151, 16, 2000; COD 1521924). The relaxed volume is 8.6% larger. In the measured cell, the relaxed fractional coordinates put every atom within 0.01 Å of its measured place."], "notes_on_the_results": {"notes": ["Relaxed CuInO₂: space group R-3m, 4 atoms in the primitive cell, 14.76 Å³ per atom, 5.91 g/cm³", "Neighbours: Cu has 2 O at 1.86 Å (180° apart). In has 6 O at 2.24 Å [InO₆ octahedron, angles 81 to 99°]. O has 1 Cu at 1.86 Å and 3 In at 2.24 Å. The shortest Cu–Cu distance is 3.41 Å, In–In 3.41 Å and Cu–In 3.53 Å.", "Formation energy: −1.199 eV per atom, from fcc Cu (space group Fm-3m), tetragonal In (space group I4/mmm) and O₂ molecules.", "Magnetism: no moments. No lower state came from starting with parallel or opposed spins.", "Band gap (BLYP): 0.17 eV, indirect, from a point near k = (0.32, 0.37, 0.5) to Γ. The least direct gap is 0.49 eV, at Γ. Here k is in the reciprocal axes of the conventional cell."]}, "run_times": {"this_calculation": ["BLYP single point, 5 runs: from 2 s (4 atoms, 256 k-points, light settings) to 6 s (8 atoms, 128 k-points, spin-polarised, light settings) on 4 vCPUs, summing to 20 s.", "BLYP relaxation (4 atoms, 432 k-points, 8 steps): 21 s on 4 vCPUs (Intel Xeon).", "BLYP single point with band energies, 2 runs (4 atoms, 400 k-points): 3 s (bands at 27 k-points) and 7 s (bands at 214 k-points) on 4 vCPUs (Intel Xeon).", "Together these used 3.4 vCPU-minutes."]}}